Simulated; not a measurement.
{"property": "formation energy and charge levels of a defect in a 2D semiconductor or insulator", "host": "monolayer SnS (puckered)", "formula": "SnS", "defect": "an adatom of F", "symbol": "F_ad", "series": ["Adatoms on monolayer SnS, with what is put in changing", "Monolayers with F as an adatom, with the host changing"], "method": "Plane-wave PAW DFT in our DFT code, on a free-standing monolayer that repeats only in its plane, with no symmetry and no vibrations. r²SCAN+rVV10 made 98 rough relaxations in a cell of 48 sites at one k-point, from different sites, remade bonds, random moves and net spins, and from the lowest neutral shapes among 120 relaxations in the learned potential PET-MAD and in another. r²SCAN+rVV10 relaxed the lowest few at each charge in the main cell of 100 sites at Γ, and HSE06, which has no dispersion here, relaxed the lowest few of those, and each charge's shape at the next. r²SCAN+rVV10 also tried HSE06's lowest. rev-vdW-DF2 relaxed only r²SCAN+rVV10's lowest, or failing that HSE06's. Each of these three functionals has its own lattice, which is held. Forces were brought under 0.025 eV/Å. The charges from −2 to +2 were tried. The screened hybrid is a single point on HSE06's structure. It is r²SCAN with a share of exact exchange that follows the sheet's calculated screening, from 10% at short range to 100% at long range. Spin–orbit coupling is only in the values that name it, which are single points with any moment along the normal. Each listed charge's lowest state in the main cell was tested by our DFT code's search for lower electronic states. A charged cell is corrected to a lone defect by our own form of the dielectric-slab correction (after Komsa and others, Phys. Rev. X 4, 031044), with r²SCAN+rVV10's static polarisabilities and the far atoms' potentials. The large cell has 196 sites.", "lab_check_and_known_error": "This kind missed its lab check for levels, sites and ionisation energies, and passed it for the type of doping. The levels were measured by tunnelling in Mo and W dichalcogenides on substrates, while these sheets are free, and are themselves uncertain by 0.1 to 0.35 eV. With spin–orbit shifts added, HSE06's one-electron levels missed 21 measured depths by 0.30 eV on average (14% of the gap, against a mark of 10%), mostly by being shallower, and ordered 87% of clearly different pairs rightly. Its charge transition levels missed 12 by 0.29 eV (15%), the screened hybrid's by 0.27 (14%), and both ordered only 55% rightly. HSE06 had the measured type of doping in 24 of 26 cases, and the site, shape or spin in 10 of 14, some of them measured on thicker crystals, and two hosts' ionisation energies missed by 3% on average. Before doubtful measurements were set aside those were 25 of 29, 10 of 15 and, for three hosts, 6%. No formation energy was checked against a measurement. In r²SCAN+rVV10, and mostly in Mo and W dichalcogenides, a cell about twice as large moved formation energies and levels by 0.02 eV on average (under 1% of the mean energy or gap), though a shallow carrier's can move by 0.2. In that functional VASP repeated 49 formation energies to 0.02 eV on average (0.7% of their mean size), and 99 levels to under 0.01 eV (0.3% of the gap). In 59 cases from across this kind, a search with three times the starts found an HSE06 state that was over 0.1 eV lower (4% of a typical gap) at 10 of 195 charges, by up to 0.85 eV, though at none in a Mo or W dichalcogenide.", "definitions": "A defect counts as named while its guests stay near their sites and no other atom leaves its own by most of a bond. Other defects of the same atoms, such as swaps, weren't searched in full. Charge transition levels are thermodynamic, between the lowest shapes and spins found at each charge, and include the weakly screened energy of charging a sheet in vacuum. Of the band gaps, only the screened hybrid's and G₀W₀'s have that energy too, so a level just beyond another method's edge (a negative depth) can be inside a free sheet's gap. The screened hybrid's depths can be a few tenths of an eV too large, as its gap is mostly wider than G₀W₀'s and lacks spin–orbit coupling. A substrate or a dielectric would narrow the gap, and make donors and acceptors shallower. A carrier spreads over the cell if its mean weight on the outer half of the atoms is over 60% of that on all. A charge that is only such a carrier isn't counted, and a method that doesn't hold a charge has no value for its levels. A defect that is positive at mid-gap acts as a donor, and one that is negative as an acceptor, while a neutral one may still be a deep trap. There two charges are given where a level lies within 0.1 eV, and a neutral defect's spread carrier counts as given up. The screening length is 2π times the in-plane polarisability. One-electron levels are Kohn–Sham eigenvalues above that method's valence band, aligned by the far atoms with no charge correction. They're among the ten bands on either side of the last filled one, less those that spread over the cell. Without spin or spin–orbit coupling each holds two electrons. HSE06's solid reservoirs have r²SCAN+rVV10's cells, which are scaled to its own minimum unless they hold layers, chains or molecules. In a limit that is rich in one of the host's elements, the monolayer sets the other's, and no further compound is considered. A method in which the monolayer is unstable against its elements has no such limits. Heights count from the bent sheet, and nearest atoms are in Å from the defect's middle, with z along the normal. Moments are Hirshfeld's. A small v is a vacancy.", "notes": ["F_ad(+1) is counted, in r²SCAN+rVV10 and the runs that start from it, with another shape. There: One F lies 1.51 Å beyond the sheet's outer plane of atoms, in line with a site of S on the sheet's far side along the normal, with 1 Sn at 1.94 Å. Of the host's atoms, these have drawn together: S–Sn from 3.31 to 2.66 Å. Of the host's atoms, these have drawn apart: S–Sn from 2.67 to 3.30 Å. The sheet bends by 0.3 Å across the cell.", "At the charge +2, r²SCAN+rVV10 didn't hold a further hole at the defect.", "At the charge -2, r²SCAN+rVV10 didn't hold a further electron at the defect."], "host_values": {"lattice_constants_Å": {"HSE06": [3.965, 4.439], "r²SCAN+rVV10": [3.959, 4.353], "rev-vdW-DF2": [4.053, 4.243]}, "bonds_in_HSE06_Å": {"Sn–S": [2.57, 2.66]}, "band_gap_eV": {"HSE06": 2.23, "screened hybrid": 3.08, "r²SCAN+rVV10": 1.87, "rev-vdW-DF2": 1.51, "r²SCAN+rVV10 with spin–orbit coupling": 1.79, "G₀W₀ from r²SCAN, on HSE06's structure": 3.07}, "valence_band_from_the_vacuum_eV": {"HSE06": -5.21, "screened hybrid": -5.67, "r²SCAN+rVV10": -4.95, "rev-vdW-DF2": -4.79, "r²SCAN+rVV10 with spin–orbit coupling": -4.96}, "static_screening_length_in_r²SCAN+rVV10_Å": 79.6, "carriers_trapped_by_the_perfect_sheet": {"about": "In the same cells and methods, the sheet with no defect was searched for a pair of holes or of electrons that traps itself, from joined atoms and broken bonds, and in HSE06 for a single carrier, from a few distortions. A positive depth means that they are lower trapped than in the band, and a negative one that the state is metastable. No barrier to trapping was calculated, and none of this was checked against a measurement.", "states": [{"carriers": "an electron", "structure_in_HSE06": "Of the host's atoms, these have drawn together: S–Sn from 3.37 to 2.67 Å. Of the host's atoms, these have drawn apart: S–Sn from 2.66 to 3.12 Å, S–Sn from 2.66 to 3.15 Å and S–Sn from 2.66 to 3.26 Å. The sheet bends by 0.3 Å across the cell. The largest moment is 0.31 μB, on Sn.", "transition": "(0/-1)", "below_the_conduction_band_eV": {"HSE06": -0.44, "screened hybrid": -0.01}}, {"carriers": "two electrons", "structure_in_HSE06": "Of the host's atoms, these have drawn together: S–Sn from 3.37 to 2.61 Å, S–Sn from 3.37 to 2.69 Å, S–Sn from 3.37 to 2.75 Å and Sn–Sn from 4.16 to 3.01 Å. Of the host's atoms, these have drawn apart: S–Sn from 2.66 to 3.18 Å, S–Sn from 2.66 to 3.24 Å and S–Sn from 2.66 to 3.52 Å. The sheet bends by 0.4 Å across the cell.", "transition": "(0/-2)", "below_the_conduction_band_eV": {"HSE06": -0.16, "screened hybrid": 0.28, "r²SCAN+rVV10": -0.3}}, {"carriers": "a hole", "structure_in_HSE06": "No bond is made or broken. The sheet bends by 0.2 Å across the cell. The largest moment is 0.32 μB, on Sn.", "transition": "(+1/0)", "above_the_valence_band_eV": {"HSE06": -0.15, "screened hybrid": 0.23}}, {"carriers": "two holes", "structure_in_HSE06": "Of the host's atoms, these have drawn together: S–Sn from 3.37 to 2.60 Å (×2). Of the host's atoms, these have drawn apart: S–Sn from 2.66 to 3.47 Å (×2). The sheet bends by 0.5 Å across the cell.", "transition": "(+2/0)", "above_the_valence_band_eV": {"HSE06": -0.08, "screened hybrid": 0.26, "r²SCAN+rVV10": -0.36}}]}, "formation_energy_eV_per_formula_unit": {"HSE06": -0.82, "r²SCAN+rVV10": -0.77, "rev-vdW-DF2": -0.83}}, "formation_energy_when_neutral_eV": {"from F₂ gas": {"HSE06": -2.14, "r²SCAN+rVV10": -2.39, "rev-vdW-DF2": -2.32, "r²SCAN+rVV10 in the large cell": -2.39}}, "energy_released_as_the_free_neutral_atom_joins_the_sheet_eV": {"HSE06": 2.91, "r²SCAN+rVV10": 3.26, "rev-vdW-DF2": 3.5, "r²SCAN+rVV10 in the large cell": 3.25}, "charge_with_the_Fermi_level_at_mid_gap": {"HSE06": "-1", "screened hybrid": "-1", "r²SCAN+rVV10": "-1", "rev-vdW-DF2": "-1"}, "charges_stable_within_the_gap": {"HSE06": [1, -1], "screened hybrid": [1, -1]}, "charge_transition_levels": [{"transition": "(+1/0)", "from_the_vacuum_eV": {"HSE06": -4.1, "screened hybrid": -4.19, "r²SCAN+rVV10": -4.17, "rev-vdW-DF2": -4.24, "r²SCAN+rVV10 with spin–orbit coupling": -4.18, "r²SCAN+rVV10 in the large cell": -4.17}, "above_the_valence_band_eV": {"HSE06": 1.11, "screened hybrid": 1.48, "r²SCAN+rVV10": 0.78, "rev-vdW-DF2": 0.55, "r²SCAN+rVV10 with spin–orbit coupling": 0.78, "r²SCAN+rVV10 in the large cell": 0.79}, "below_the_conduction_band_eV": {"HSE06": 1.12, "screened hybrid": 1.6, "r²SCAN+rVV10": 1.09, "rev-vdW-DF2": 0.96, "r²SCAN+rVV10 with spin–orbit coupling": 1.01, "r²SCAN+rVV10 in the large cell": 1.08}, "notes_on_the_results": {"caution": ["At the charge +1, r²SCAN+rVV10 has another shape or spin than HSE06, and rev-vdW-DF2 starts from that. In HSE06 the charge 0 is never the lowest (negative U)."]}}, {"transition": "(0/-1)", "from_the_vacuum_eV": {"HSE06": -4.46, "screened hybrid": -4.51, "r²SCAN+rVV10": -4.4, "rev-vdW-DF2": -4.38, "r²SCAN+rVV10 with spin–orbit coupling": -4.41, "r²SCAN+rVV10 in the large cell": -4.42}, "above_the_valence_band_eV": {"HSE06": 0.76, "screened hybrid": 1.16, "r²SCAN+rVV10": 0.55, "rev-vdW-DF2": 0.41, "r²SCAN+rVV10 with spin–orbit coupling": 0.55, "r²SCAN+rVV10 in the large cell": 0.53}, "below_the_conduction_band_eV": {"HSE06": 1.48, "screened hybrid": 1.92, "r²SCAN+rVV10": 1.32, "rev-vdW-DF2": 1.09, "r²SCAN+rVV10 with spin–orbit coupling": 1.24, "r²SCAN+rVV10 in the large cell": 1.34}, "notes_on_the_results": {"caution": ["In HSE06 the charge 0 is never the lowest (negative U)."]}}, {"transition": "(+1/-1)", "caution": "Some of these results are doubtful; see the notes after them.", "from_the_vacuum_eV": {"HSE06": -4.28, "screened hybrid": -4.35, "r²SCAN+rVV10": -4.29, "rev-vdW-DF2": -4.31, "r²SCAN+rVV10 with spin–orbit coupling": -4.3, "r²SCAN+rVV10 in the large cell": -4.29}, "above_the_valence_band_eV": {"HSE06": 0.93, "screened hybrid": 1.32, "r²SCAN+rVV10": 0.67, "rev-vdW-DF2": 0.48, "r²SCAN+rVV10 with spin–orbit coupling": 0.66, "r²SCAN+rVV10 in the large cell": 0.66}, "below_the_conduction_band_eV": {"HSE06": 1.3, "screened hybrid": 1.76, "r²SCAN+rVV10": 1.2, "rev-vdW-DF2": 1.03, "r²SCAN+rVV10 with spin–orbit coupling": 1.12, "r²SCAN+rVV10 in the large cell": 1.21}, "notes_on_the_results": {"caution": ["At the charge +1, r²SCAN+rVV10 has another shape or spin than HSE06, and rev-vdW-DF2 starts from that."]}}], "agreement_of_the_methods": "HSE06, r²SCAN+rVV10 and rev-vdW-DF2 agree on the sign of the formation energy from the elements, and span 0.25 eV, or 10% of the largest. HSE06, screened hybrid, r²SCAN+rVV10 and rev-vdW-DF2 agree on its charge at mid-gap. From the vacuum, the 4 functionals' (+1/0) levels span 0.14 eV, or 6% of HSE06's gap. From the vacuum, the 4 functionals' (0/-1) levels span 0.13 eV, or 6% of HSE06's gap. From the vacuum, the 4 functionals' (+1/-1) levels span 0.07 eV, or 3% of HSE06's gap.", "states": [{"charge": 1, "method": "HSE06", "net_spin_μB": 0, "structure": "One F lies 1.26 Å beyond the sheet's outer plane of atoms, in line with a site of S on the sheet's far side along the normal, with 1 Sn at 1.91 Å.", "Bader_charges_e": ["F -0.72"], "one_electron_levels_in_the_gap_eV": {"HSE06": [], "r²SCAN+rVV10 with spin–orbit coupling": ["1.50 (×2): empty"]}, "charge_correction_eV": 0.48, "nearest_atoms": ["F 0.00 0.00 2.60", "Sn 0.00 -0.96 0.95", "S 2.00 2.06 0.97", "S -2.00 2.06 0.97", "S 1.98 -2.31 1.05", "S -1.99 -2.31 1.05", "S 0.00 -0.01 -1.24", "Sn 0.00 3.75 1.42"], "next_states_found": [{"higher_by_eV": {"HSE06": 0.04}, "net_spin_μB": 0, "structure": "One F lies 1.47 Å beyond the sheet's outer plane of atoms, in line with a site of S on the sheet's far side along the normal, with 1 Sn at 1.93 Å. Of the host's atoms, these have drawn together: S–Sn from 3.37 to 2.64 Å. Of the host's atoms, these have drawn apart: S–Sn from 2.66 to 3.46 Å. The sheet bends by 0.3 Å across the cell."}]}, {"charge": 0, "method": "HSE06", "net_spin_μB": 1, "structure": "One F lies 1.84 Å beyond the sheet's outer plane of atoms, in line with a site of Sn along the normal, with 1 Sn at 1.97 Å. The sheet bends by 0.2 Å across the cell.", "largest_moments_μB": ["Sn 0.31", "S 0.22", "F 0.09", "S 0.07", "S 0.07"], "Bader_charges_e": ["F -0.75"], "one_electron_levels_in_the_gap_eV": {"HSE06": ["0.51: up, filled, 54% on S, 39% on Sn, 7% on F", "1.51: down, empty, 50% on S, 41% on Sn, 8% on F"], "r²SCAN+rVV10 with spin–orbit coupling": ["0.54: filled", "1.05: empty"]}, "nearest_atoms": ["F 0.00 0.00 3.15", "Sn 0.00 -0.12 1.18", "S 1.94 -1.81 1.03", "S -1.94 -1.81 1.03", "S 1.93 2.42 0.90", "S -1.93 2.42 0.90"], "next_states_found": [{"higher_by_eV": {"HSE06": 0.24}, "net_spin_μB": 1, "structure": "One F lies 2.16 Å beyond the sheet's outer plane of atoms, leaning from its nearest atom, with 1 Sn at 1.98 Å. Of the host's atoms, these have drawn apart: S–Sn from 2.57 to 3.59 Å. The sheet bends by 0.2 Å across the cell."}]}, {"charge": -1, "method": "HSE06", "net_spin_μB": 0, "structure": "One F lies 2.18 Å beyond the sheet's outer plane of atoms, leaning from its nearest atom, with 1 Sn at 2.00 Å. Of the host's atoms, these have drawn apart: S–Sn from 2.57 to 3.35 Å.", "Bader_charges_e": ["F -0.80"], "one_electron_levels_in_the_gap_eV": {"HSE06": [], "r²SCAN+rVV10 with spin–orbit coupling": ["0.08 (×2): filled"]}, "charge_correction_eV": 0.59, "nearest_atoms": ["F 0.00 0.00 3.74", "Sn 0.00 1.23 2.16", "S 2.03 -0.24 1.19", "S -2.03 -0.24 1.19", "Sn 0.00 -2.80 1.53"], "next_states_found": [{"higher_by_eV": {"HSE06": 0.08}, "net_spin_μB": 0, "structure": "One F lies 1.12 Å beyond the sheet's outer plane of atoms, bridging two atoms, with 2 Sn at 2.20 Å. The sheet bends by 0.5 Å across the cell."}]}], "lowest_neutral_shapes_of_the_search": [{"method": "r²SCAN+rVV10, roughly, in the small cell", "above_the_lowest_eV": 0.0, "net_spin_μB": 1, "structure": "One F lies 1.82 Å beyond the sheet's outer plane of atoms, in line with a site of Sn along the normal, with 1 Sn at 1.98 Å."}, {"method": "r²SCAN+rVV10, roughly, in the small cell", "above_the_lowest_eV": 0.29, "net_spin_μB": 1, "structure": "One F lies 2.07 Å beyond the sheet's outer plane of atoms, leaning from its nearest atom, with 1 Sn at 1.99 Å. Of the host's atoms, these have drawn apart: S–Sn from 2.57 to 3.27 Å."}, {"method": "r²SCAN+rVV10, roughly, in the small cell", "above_the_lowest_eV": 0.31, "net_spin_μB": 1, "structure": "One F lies 2.24 Å beyond the sheet's outer plane of atoms, leaning from its nearest atom, with 1 Sn at 1.98 Å. Of the host's atoms, these have drawn together: S–Sn from 3.31 to 2.75 Å. Of the host's atoms, these have drawn apart: S–Sn from 2.57 to 3.78 Å. The sheet bends by 0.1 Å across the cell."}, {"method": "r²SCAN+rVV10, roughly, in the small cell", "above_the_lowest_eV": 0.42, "net_spin_μB": 1, "structure": "One F lies 0.86 Å beyond the sheet's outer plane of atoms, bridging two atoms, with 2 Sn at 2.12 and 2.25 Å. Of the host's atoms, these have drawn together: S–Sn from 3.31 to 2.61 Å. Of the host's atoms, these have drawn apart: S–Sn from 2.67 to 3.89 Å. The sheet bends by 0.3 Å across the cell."}], "run_times": ["r²SCAN+rVV10 single point in our DFT code (48 atoms): 20 s on 4 vCPUs (AMD EPYC).", "r²SCAN+rVV10 rough relaxations of the search, up to eight in turn, in our DFT code, 17 runs (49 atoms): 73 to 6,918 s each on 4 vCPUs (AMD EPYC, Intel Xeon).", "relaxations with a learned potential, and not DFT (49 atoms): 5 s on one shared H100.", "relaxations with the learned potential PET-MAD, and not DFT (49 atoms): 125 s on 16 vCPUs (AMD EPYC).", "r²SCAN+rVV10 single point in our DFT code, 5 runs (100 to 101 atoms): 44 to 293 s each on 16 vCPUs (AMD EPYC, Intel Xeon).", "r²SCAN+rVV10 relaxation in our DFT code, 13 runs (101 atoms): 108 to 802 s each on 16 vCPUs (AMD EPYC, AMD EPYC 9755, Intel Xeon).", "HSE06 single point in our DFT code (100 atoms): 16 s on one H200.", "HSE06 relaxation in our DFT code, 5 runs (101 atoms): 215 to 1,861 s each on 16 vCPUs (AMD EPYC, Intel Xeon, Intel Xeon 6975P-C).", "HSE06 relaxation in our DFT code, 6 runs (101 atoms): 19 to 51 s each on one H100.", "HSE06 search for a lower electronic state in our DFT code, 5 runs (101 atoms): 37 to 73 s each on one H100.", "r²SCAN+rVV10 search for a lower electronic state in our DFT code, 4 runs (101 atoms): 143 to 179 s each on 16 vCPUs (AMD EPYC, Intel Xeon).", "screened hybrid single point in our DFT code (100 atoms): 37 s on one H200.", "screened hybrid single point with a search for a lower electronic state in our DFT code, 3 runs (101 atoms): 60 to 114 s each on one H100.", "rev-vdW-DF2 single point in our DFT code (100 atoms): 46 s on 16 vCPUs (AMD EPYC).", "rev-vdW-DF2 relaxation with a search for a lower electronic state in our DFT code, 3 runs (101 atoms): 112 to 428 s each on 16 vCPUs (AMD EPYC, Intel Xeon).", "r²SCAN+rVV10 spin–orbit single point in our DFT code (100 atoms): 11 s on one H200.", "r²SCAN+rVV10 spin–orbit single point with a search for a lower electronic state in our DFT code, 3 runs (101 atoms): 16 to 33 s each on one H100.", "r²SCAN+rVV10 single point in our DFT code (196 atoms): 14 s on one H100.", "r²SCAN+rVV10 relaxation in our DFT code, 3 runs (197 atoms): 22 to 32 s each on one H100."]}